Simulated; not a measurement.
{"film": "Ir", "face": "Ir(100)", "precursor": "Ir(CH2CHCH2)3", "co_reactants": ["NH3"], "about": "A calculated cycle of thermal atomic layer deposition (ALD), in growth on one face of the film itself, so it says nothing of nucleation on another material. Its values are calculated, and use a measurement only where they say so. The precursor and the process may never have been tried, and volatility wasn't calculated. * marks an adsorbed species, (g) a gas and (s) a solid. Formulas show which atoms are joined, and no multiple bonds.", "caveat": "In rev-vdW-DF2's tests of this slab with Cl, CO and an adatom, a finer k-mesh than the energies' moved an energy of adsorption by up to 0.009 eV (0.5%), a wider cell (where the site was the same) by 0.02 eV (0.9%), and more held layers by 0.06 eV (3.3%), where the percentages are of those energies' mean size. This face is as it was cut. A real clean Ir(100) takes on a denser, nearly hexagonal top layer, which many adsorbates undo, and which wasn't calculated.", "series": ["Thermal ALD on Ir(100) with NH3, in which the metal's precursor changes", "Thermal ALD on Ir(100) from Ir(CH2CHCH2)3, in which the co-reactant changes", "Thermal ALD from Ir(CH2CHCH2)3 and NH3, in which the film or its face changes"], "conditions": "Ir(CH2CHCH2)3 at 10 Pa for 2 s, then NH3 at 100 Pa for 10 s, each followed by 5 s in vacuum.", "method": {"slab": "The slab was cut from the crystal at rev-vdW-DF2's lattice (a = 3.859 Å), and is 7.7 Å thick, with its lowest 60% of atoms held. In rev-vdW-DF2 its surface energy is 22% above that of the lowest face that was tried, (111).", "dft": "Plane-wave PAW DFT in our DFT code. Each adsorbed fragment and each step was calculated alone on a slab about 11 to 14 Å wide. Learned potentials proposed poses and paths, and rev-vdW-DF2 gave the structures and the adsorbates' harmonic vibrations. r²SCAN+rVV10, optB88-vdW and RPBE are single points on those. optB88-vdW is close kin to rev-vdW-DF2, so their agreement shows little. RPBE has no dispersion, and can leave a molecule unbound on those structures, which acts as a false barrier to its landing, so its kinetics means little for bulky precursors.", "network": "The steps were listed by rule: the loss of each ligand, the scissions of small fragments, chosen transfers of H and of ligands, and the ways to volatile products. A step outside that list may be faster. A metal complex or silane that any of our cycles doses is taken only in the pose in which it lands, even where a step makes it on the face. Some have a form that is lower by 0.2 to about 2 eV, so such a step can be far too slow. A larger ligand breaks down only by the one or two routes that a rough search with the learned potential PET-MAD found easiest, and takes H in one order. That choice matters: for one Ru precursor, adding other cycles' carbon fragments cut the growth 7 to 600 times, and the precursor's own deposition thousands of times.", "rates": "Harmonic transition-state theory, on the adsorbates' own modes less a saddle's lowest, with those under 50 cm⁻¹ raised to that, and ideal gases with their full entropy. There's no tunnelling, and equivalent paths count once. Diffusion and a molecule's landing in its adsorbed state are assumed to have no barrier. An atom joins or leaves a solid, with no barrier, as a bare adatom. On a flat face a lone one usually lies well above the solid, so the last ligand may leave more easily at a real step or island. A metal atom can also do so with one of the face's O, as at a kink, and in a further run with one halogen. Either can give etching, which may or may not be real. Where DFT's layers of a compound film's own elements, or of Al or Zn, gather into islands, atoms also pass straight between those and the solids, which can speed etching as well as growth, though a step's values are a lone adatom's. Other atoms first have to leave theirs.", "simulation": "Our own mean-field rate equations, with 15 sites a nm² and nothing fitted to measurements, ran from the clean face for up to 100 cycles. Residues can go on building up for thousands, so even a growth that isn't marked as still changing may later fall, or stop. By-products never return, one with a metal, Si or B but no C or H leaves no faster than its vapour pressure in that functional allows (where it isn't also a reactant, and the calculated solids and 100 Pa of O2 can make it up; RPBE's is often many powers of ten above the others', and can give false etching), and the face keeps its structure. In a cycle, residues stay on top and block the face, and a solid that their chemical potentials favour is only noted. The precursor was also run by itself, on the steps that all its cycles on this face share, and once more with its metal's carbides, nitrides, oxides and phosphides free to grow and one atomic layer of the film within reach. Any carbon of its own can also become graphite, with no barrier, in a third such run, and in no other. In those three its own O, and its N except on a nitride, are crowded as its other fragments are. No other solid has a surface of its own, so the model can miss the growth of an oxide that ends a real window. The cycles ended sooner only where they repeated exactly, or were very slow to integrate. Any others are marked as still changing if their deposit varied by over 5% plus 0.005 atoms a nm² in the last 30, unless they swing. A swing's mean can depend on the time steps. Bare foreign adatoms that are under 1e-20 a site name no solid, unless the face also holds islands of them, or bare carbon chains.", "crowding": "A fragment's binding weakens as in DFT's layers of it, or of one with the same two or more atoms other than H, and steeply beyond the densest, which a small cell can make too sharp for a large ligand. Any other, and NH3, is raised by the layer's spreading pressure times its van der Waals footprint, and if it's volatile by at most its binding. Any attraction in DFT's layers is left out, unless single atoms gather into islands. A gas with a calculated vapour pressure counts as volatile above 1e-4 Pa, a sharp switch that can itself start or stop the growth. Only this cycle's own layers lend their curves, so another cycle on this face may crowd the same fragment differently. A molecule that may lie on top of the layer takes almost no room, so one that evaporates slowly can pile up past a layer. A metal complex's saddle is raised as its reactants are, and any other by the mean of its two sides. There are no hydrogen bonds between unlike species, so NH3 and H2O are hindered too much. In 5678 of our rev-vdW-DF2 calculations of a fragment or a saddle in a layer of another, made after this rule was chosen, the mean rise was 0.52 eV, and 0.80 eV by this rule, whose mean error was 0.50 eV (77% of the rises' mean size). 40% of those layers were of O, CO, Cl or F, and 75% on pure metals. A full layer can jam, since a step's products need their whole size in it, which can give a false lack of growth. Growth can be very sensitive to those sizes: making one residue 7% smaller cut one cycle's a hundredfold, and giving fragments that differ only in H their own sizes, in place of one, moved some onsets by over 200 K, in several functionals alike. The model also assumes that H crowds only H, that bare metal atoms crowd only each other, that a co-reactant's own O, N, halogen, Si, B, Al or Zn species crowd only each other (but for O beside a halide or oxide precursor), and that all the rest crowd each other. In DFT's layers those groups do crowd each other. The assumption stands in for a real layer's defects and for reactions on top of it, so the groups' amounts can add up to more than a real face holds. One further run has a single group. Where a layer was calculated in two cells, and its lone fragment binds more strongly in the wider one than in the narrower, that gain is left out, as is any smaller repulsion."}, "checks_against_measurements": ["This model missed our pass mark against published processes (70% of each outcome right, and temperatures within 50 K, better than guessing their median and 75% in order). So did an earlier version, whose cases guided its changes. It ran at its own doses, on flat faces, and is fitted to no case, but wasn't built blind to any. Growth counted, self-limited or not, at any temperature that the paper tried, unless one foreign solid stayed favoured. The figures are rev-vdW-DF2's. Its new cases are too few for a pass. Of 6 processes that grew the metal, it grew it in 3, but all of those are just old cases with one more dose. In 6 that grew an oxide or a nitride, it grew no metal, but nothing else either. For 7 precursors, its temperatures of decomposition were a mean 219 K from the published ones (42% of the absolute temperature; +162 K with its sign), or 120 K (23%; +40 K) if their carbon can become graphite, against 85 K for guessing their median. Many of the published ones are only upper bounds, and one is disputed. On the old cases, which are no test of the changes, it grew the metal in 19 of the 24 that did (RPBE in 4, and rev-vdW-DF2 in 2 if every adsorbate crowds every other), and wrongly in 3 of the 11 that didn't. It was off by 78 K (16%; +58 K) in 18 lowest reported temperatures of growth, against 47 K for guessing, and by 267 K (50%; +255 K) in 8 of decomposition, or 126 K (24%; +37 K) with graphite, against 86 K. Temperatures outside 50 to 650 °C count as those ends, and without graphite 9 of the 15 precursors didn't decompose below 650 °C. Most of the processes that grew the metal burn the ligands of Ru, Rh or Ir, and none confirms the model's growth from a chloride, or of a silicide or an aluminide.", "The model also missed our pass mark on published processes for Co, Cu, Ni, Pt, W and four nitrides, with no silicide or aluminide among them. They were listed beforehand, but the model was then changed after runs on closely related cycles, and a few weren't calculated. In rev-vdW-DF2 it grew the metal in 13 of 15 that did (7 if every adsorbate crowds every other, and 4 in RPBE), though two of those were only a Cu precursor's own decomposition. The count stayed at 13 until more of nitrogen's steps were added, which made it 14, but that came after these results had been seen, so the gain is no test. It grew the metal in just 2 of 12 more that had been set aside as poorer tests. It grew a conducting nitride in 2 of 10 that did, and only from 450 °C. Of 28 that gave an oxide, another nitride or nothing, it wrongly grew the conductor in 11 (4 with that crowding), and nothing in 14. With O₂ or O₃ as the only co-reactant, all 12 processes of Co, Cu, Ni and W really gave oxides, but it gave the metal in 7. It was off by a mean 122 K (23% of the absolute temperature; +89 K with its sign) in 11 lowest reported temperatures of growth, most of all on the nitrides, against 79 K for guessing their median. In 11 temperatures of decomposition, many only bounds and none on Cu or Ni, it was off by 264 K (51%; +264 K), or 135 K (26%; +84 K) with graphite, against 66 K. Those figures count as 650 °C the 2 that didn't grow below that, and the 7 that didn't decompose (1 with graphite).", "Against the tabulated enthalpies of 26 whole reactions of 12 precursors (halides, carbonyls and RuO₄), for each molecule of precursor, the mean absolute error was 1.57 eV (47% of the mean size) in rev-vdW-DF2, 1.59 (47%) in r²SCAN+rVV10, 1.94 (57%) in optB88-vdW and 1.76 (52%) in RPBE. Every one was too far uphill in every method, so the methods' spread doesn't show this error. VASP repeated three of them in all but RPBE, and was a further 0.05 to 0.36 eV uphill (2% to 13% of the error). In rev-vdW-DF2, 93 differences between them of over 0.3 eV (5.1 on average) were 15% off, and 95% had the right sign. So rev-vdW-DF2 missed our pass mark (0.5 eV and 15%). For 3 that burn two precursors' ligands, the mean absolute error was 5.53 eV (8.9% of the mean size) in rev-vdW-DF2, 4.46 (7.1%) in r²SCAN+rVV10, 5.67 (9.1%) in optB88-vdW and 4.88 (7.8%) in RPBE. So rev-vdW-DF2 missed our pass mark (the same).", "Against 15 barriers of small molecules on Ru, Rh, Ir and NiAl, derived from measurements (three are those of functionals that match molecular beams, one of them RPBE), the mean absolute error was 0.41 eV (46% of the mean size) in rev-vdW-DF2, 0.50 (55%) in r²SCAN+rVV10, 0.35 (39%) in optB88-vdW and 0.16 (18%) in RPBE. On average rev-vdW-DF2 put the 7 from the gas 0.56 eV (77%) too low, the 5 splittings on the surface 0.29 eV (31%) too low and the 3 recombinations 0.28 eV (22%) too high. In rev-vdW-DF2, 29 differences between them of over 0.2 eV (0.87 on average) were 58% off, and 86% had the right sign. So rev-vdW-DF2 missed our pass mark (0.2 eV and 25%, with differences under 50% off and 85% right in sign). RPBE met it. Trends between faces are barely tested. No measured case had a halogen, a precursor or a large ligand, or was on Mo or a silicide.", "Against 9 binding energies of H, O and small molecules on Ru, Rh and Ir, derived from measurements, the mean absolute error was 0.33 eV (29% of the mean size) in rev-vdW-DF2, 0.49 (43%) in r²SCAN+rVV10, 0.33 (29%) in optB88-vdW and 0.29 (25%) in RPBE. In rev-vdW-DF2, all of them were too strong. RPBE's error is mostly that of NH₃ and two alkanes, which it binds too weakly or not at all. In rev-vdW-DF2, 7 differences between them of over 0.2 eV (0.61 on average) were 25% off, and 100% had the right sign. So rev-vdW-DF2 missed our pass mark (0.2 eV and 25%, with differences under 50% off and 85% right in sign). Trends between faces are barely tested. No measured case had a halogen, a precursor or a large ligand, or was on Mo or a compound."], "this_network": {"fragments": 42, "steps": {"with a saddle": 60, "with an estimated top": 3, "dropped, since a fragment of theirs falls apart by itself": 1, "left out for want of a value": 1}, "layers": 12, "left_out": ["C2H5* → CH3* + CH2*"]}, "how_steps_are_given": "Each functional's list is the reaction energy and the barrier (electronic, in eV), and log10 of the rate constant per second at 200, 300 and 400 °C. All are for the bare face, and count from reactants that lie apart, so crowding changes them. A rate is the constant times each reactant's coverage, and a landing's is for one site at its dose's pressure. The bonds and the prefactor are rev-vdW-DF2's, and the prefactor goes with the electronic barrier at 300 °C. The lists of fastest steps rank only scissions, chosen transfers and desorption, and not additions or most other reverse steps, which may be faster.", "cycle": {"simulation": "rev-vdW-DF2's at 375 °C", "outcome": "self-limited growth", "its last cycle's balance for each Ir atom, to two figures, without traces but with side reactions, which an endless supply of gas can make huge": "Ir(CH2CHCH2)3(g) + 8.5e+06 NH3(g) → Ir(s) + 0.72 C2H4(g) + 6.9 HCN(g) + 1.3e+07 H2(g) + 4.3e+06 N2(g) + 0.62 CH4(g)", "route": "One closed route along that cycle's net flows, for one unit of Ir. Others run beside it, so its net reaction needn't be the balance.", "net": {"reaction": "Ir(CH2CHCH2)3(g) + 9 NH3(g) → Ir(s) + 9 HCN(g) + 33/2 H2(g)", "electronic energy, and free energy at 200, 300 and 400 °C with each gas at 1 bar, in eV": {"rev-vdW-DF2": [18.14, 4.64, 2.6, 0.52], "r²SCAN+rVV10": [20.44, 6.95, 4.91, 2.82], "optB88-vdW": [17.18, 3.69, 1.65, -0.44], "RPBE": [17.05, 3.56, 1.52, -0.57]}, "agreement": "The functionals agree on the sign at 300 °C, where they differ by up to 3.39 eV, or 127% of its mean size.", "by_other_methods": {"about": "Enthalpy at 298 K, partly from measurement. The gases and the solid's free atoms are in each method, in Gaussians, with rev-vdW-DF2's vibrations. The atoms condense by their elements' measured enthalpies of sublimation (CRC Handbook, 2000), and a compound forms from its elements in rev-vdW-DF2. It has no spin–orbit coupling, whose lowering of a heavy atom would put deposition further downhill. No rate or simulation uses it. Against the tabulated enthalpies of 12 reductions of gaseous halides and oxides by H₂, the mean absolute error was 0.46 eV (20% of the mean size) in ωB97M-V, 0.55 (23%) in ωB97M(2) and 0.35 (15%) in CCSD(T). So ωB97M-V missed our pass mark (0.5 eV and 15%). On the 26 reactions by which the slabs' methods were checked, the mean absolute error was 0.72 eV (21% of the mean size) in ωB97M-V, 0.85 (25%) in ωB97M(2) and 0.32 (9.4%) in CCSD(T). On the 3 that burn ligands, the mean absolute error was 1.68 eV (2.7% of the mean size) in ωB97M-V, 1.68 (2.7%) in ωB97M(2) and 0.32 (2.1%) in CCSD(T) (on the 1 that gave a value). No scored case had Rh or Ir.", "enthalpy_at_25_°C_eV": {"CCSD(T)": 14.18, "ωB97M-V": 15.27, "ωB97M(2)": 15.23}}}, "doses": [{"dose": "Ir(CH2CHCH2)3", "sum": "Ir(CH2CHCH2)3(g) → Ir(s) + 6 H2(g) + 3 CHC* + 3 C*", "steps": [{"step": "Ir(CH2CHCH2)3(g) → Ir(CH2CHCH2)3*", "rev-vdW-DF2": [-1.79, 0.0, 3.7, 3.6, 3.6], "r²SCAN+rVV10": [-2.21, 0.0, 3.7, 3.6, 3.6], "optB88-vdW": [-1.79, 0.0, 3.7, 3.6, 3.6], "RPBE": [-0.21, 0.0, 0.9, 0.5, 0.4]}, {"step": "Ir(CH2CHCH2)3* → Ir(CH2CHCH2)2(CH2CHCH)* + H*", "rev-vdW-DF2": [-3.83, 0.54, 9.1, 9.9, 10.5], "r²SCAN+rVV10": [-4.18, 0.54, 9.2, 10.0, 10.5], "optB88-vdW": [-3.63, 0.6, 8.5, 9.4, 10.1], "RPBE": [-2.69, 0.55, 9.0, 9.8, 10.4], "bonds_at_the_saddle": "C–H 1.47 Å", "log10_prefactor": 14.7}, {"step": "Ir(CH2CHCH2)2(CH2CHCH)* → Ir(CH2CHCH2)2* + CH2CHCH*", "rev-vdW-DF2": [-0.7, 0.34, 9.8, 10.5, 10.9], "r²SCAN+rVV10": [-0.86, 0.33, 10.0, 10.6, 11.0], "optB88-vdW": [-0.66, 0.31, 10.2, 10.7, 11.2], "RPBE": [-0.7, 0.27, 10.5, 11.1, 11.4], "bonds_at_the_saddle": "Ir–C 2.60 Å", "log10_prefactor": 13.5}, {"step": "Ir(CH2CHCH2)2* → Ir(CH2CHCH2)(CH2CHCH)* + H*", "rev-vdW-DF2": [-0.43, 0.35, 10.1, 10.6, 10.9], "r²SCAN+rVV10": [-0.5, 0.31, 10.5, 10.9, 11.2], "optB88-vdW": [-0.35, 0.45, 9.1, 9.7, 10.2], "RPBE": [-0.52, 0.38, 9.8, 10.3, 10.7], "bonds_at_the_saddle": "C–H 1.52 Å", "log10_prefactor": 13.6}, {"step": "Ir(CH2CHCH2)(CH2CHCH)* → Ir(CH2CHCH2)* + CH2CHCH*", "rev-vdW-DF2": [-0.19, 0.4, 8.9, 9.7, 10.2], "r²SCAN+rVV10": [-0.32, 0.4, 8.9, 9.6, 10.1], "optB88-vdW": [-0.12, 0.38, 9.1, 9.8, 10.3], "RPBE": [0.05, 0.36, 9.3, 10.0, 10.5], "bonds_at_the_saddle": "Ir–C 2.65 Å", "log10_prefactor": 13.2}, {"step": "Ir(CH2CHCH2)* → Ir(CH2CHCH)* + H*", "rev-vdW-DF2": [-0.29, 0.31, 10.6, 11.1, 11.4], "r²SCAN+rVV10": [-0.39, 0.26, 11.1, 11.4, 11.7], "optB88-vdW": [-0.2, 0.39, 9.7, 10.3, 10.7], "RPBE": [-0.25, 0.32, 10.5, 11.0, 11.3], "bonds_at_the_saddle": "C–H 1.53 Å", "log10_prefactor": 13.8}, {"step": "Ir(CH2CHCH)* → Ir* + CH2CHCH*", "rev-vdW-DF2": [-0.09, 0.55, 7.3, 8.3, 9.0], "r²SCAN+rVV10": [-0.15, 0.61, 6.7, 7.8, 8.6], "optB88-vdW": [-0.07, 0.52, 7.6, 8.5, 9.2], "RPBE": [0.08, 0.69, 5.8, 7.1, 7.9], "bonds_at_the_saddle": "Ir–C 2.51 Å", "log10_prefactor": 13.1}, {"step": "CH2CHCH* → CHCHCH* + H*", "times": "3", "rev-vdW-DF2": [-0.57, 0.08, 12.8, 12.9, 12.9], "r²SCAN+rVV10": [-0.63, 0.07, 13.0, 13.0, 13.0], "optB88-vdW": [-0.56, 0.1, 12.6, 12.7, 12.7], "RPBE": [-0.53, 0.1, 12.6, 12.7, 12.8], "bonds_at_the_saddle": "C–H 1.47 Å", "log10_prefactor": 13.6}, {"step": "CHCHCH* → C2H2* + CH*", "times": "3", "rev-vdW-DF2": [-0.63, 0.96, 3.3, 5.0, 6.2], "r²SCAN+rVV10": [-0.71, 0.93, 3.6, 5.2, 6.4], "optB88-vdW": [-0.52, 1.0, 2.8, 4.6, 5.9], "RPBE": [-0.61, 0.99, 3.0, 4.8, 6.0], "bonds_at_the_saddle": "C–C 2.02 Å", "log10_prefactor": 13.4}, {"step": "C2H2* → CHC* + H*", "times": "3", "rev-vdW-DF2": [0.21, 0.94, 4.5, 6.1, 7.2], "r²SCAN+rVV10": [0.11, 0.92, 4.7, 6.2, 7.3], "optB88-vdW": [0.27, 1.0, 3.9, 5.6, 6.8], "RPBE": [0.26, 0.98, 4.1, 5.7, 6.9], "bonds_at_the_saddle": "C–H 1.47 Å", "log10_prefactor": 14.3}, {"step": "CH* → C* + H*", "times": "3", "rev-vdW-DF2": [0.09, 1.03, 3.5, 5.2, 6.5], "r²SCAN+rVV10": [0.01, 1.06, 3.3, 5.0, 6.3], "optB88-vdW": [0.13, 1.09, 2.9, 4.8, 6.1], "RPBE": [0.14, 1.08, 3.0, 4.8, 6.1], "bonds_at_the_saddle": "C–H 1.46 Å", "log10_prefactor": 14.3}, {"step": "2 H* → H2*, with no saddle by assumption", "times": "6", "note": "Many starts of H2* fell apart as they relaxed on the learned potential PET-MAD, so the simulation lets it split and rejoin with no saddle, beside any path that has one. DFT didn't test that.", "reaction_energy_eV": {"rev-vdW-DF2": 1.24, "r²SCAN+rVV10": 1.51, "optB88-vdW": 1.13, "RPBE": 1.04}}, {"step": "H2* → H2(g)", "times": "6", "rev-vdW-DF2": [0.05, 0.05, 11.7, 11.6, 11.6], "r²SCAN+rVV10": [0.07, 0.07, 11.5, 11.5, 11.4], "optB88-vdW": [0.06, 0.06, 11.5, 11.5, 11.5], "RPBE": [-0.03, 0.0, 12.6, 12.3, 12.2], "log10_prefactor": 12.1}, {"step": "Ir* → Ir(s)", "reaction_energy_eV": {"rev-vdW-DF2": -0.85, "r²SCAN+rVV10": -0.91, "optB88-vdW": -0.74, "RPBE": -0.7}}]}, {"dose": "NH3", "sum": "9 NH3(g) + 3 CHC* + 3 C* → 9 HCN(g) + 21/2 H2(g)", "steps": [{"step": "NH3(g) → NH3*", "times": "9", "rev-vdW-DF2": [-1.39, 0.0, 5.3, 5.2, 5.2], "r²SCAN+rVV10": [-1.55, 0.0, 5.3, 5.2, 5.2], "optB88-vdW": [-1.37, 0.0, 5.3, 5.2, 5.2], "RPBE": [-0.86, 0.0, 5.3, 5.2, 5.2]}, {"step": "NH3* → NH2* + H*", "times": "9", "rev-vdW-DF2": [-0.35, 1.06, 2.3, 4.0, 5.2], "r²SCAN+rVV10": [-0.46, 1.04, 2.5, 4.2, 5.3], "optB88-vdW": [-0.31, 1.11, 1.7, 3.5, 4.8], "RPBE": [-0.19, 1.21, 0.7, 2.7, 4.1], "bonds_at_the_saddle": "N–H 1.37 Å", "log10_prefactor": 13.3}, {"step": "NH2* → NH* + H*", "times": "9", "rev-vdW-DF2": [0.17, 1.25, 2.4, 4.4, 5.7], "r²SCAN+rVV10": [0.1, 1.32, 1.7, 3.7, 5.2], "optB88-vdW": [0.24, 1.3, 1.8, 3.9, 5.3], "RPBE": [0.3, 1.34, 1.5, 3.6, 5.1], "bonds_at_the_saddle": "N–H 1.49 Å", "log10_prefactor": 15.3}, {"step": "NH* → H* + N*", "times": "9", "rev-vdW-DF2": [0.27, 1.15, 2.8, 4.6, 5.9], "r²SCAN+rVV10": [0.26, 1.22, 2.0, 4.0, 5.4], "optB88-vdW": [0.3, 1.16, 2.7, 4.5, 5.8], "RPBE": [0.26, 1.09, 3.4, 5.1, 6.3], "bonds_at_the_saddle": "N–H 1.43 Å", "log10_prefactor": 14.7}, {"step": "CHC* + H* → C2H2*", "times": "3", "rev-vdW-DF2": [-0.21, 0.73, 5.1, 6.5, 7.4], "r²SCAN+rVV10": [-0.11, 0.81, 4.2, 5.8, 6.8], "optB88-vdW": [-0.27, 0.73, 5.1, 6.5, 7.4], "RPBE": [-0.26, 0.72, 5.2, 6.6, 7.5], "bonds_at_the_saddle": "C–H 1.47 Å", "log10_prefactor": 12.9}, {"step": "C2H2* → 2 CH*", "times": "3", "rev-vdW-DF2": [-0.46, 1.28, 0.3, 2.6, 4.2], "r²SCAN+rVV10": [-0.61, 1.28, 0.4, 2.7, 4.3], "optB88-vdW": [-0.34, 1.27, 0.4, 2.7, 4.3], "RPBE": [-0.44, 1.28, 0.3, 2.6, 4.2], "bonds_at_the_saddle": "C–C 2.02 Å", "log10_prefactor": 13.9}, {"step": "CH* → C* + H*", "times": "6", "values": "as above"}, {"step": "C* + N* → CN*", "times": "9", "rev-vdW-DF2": [0.03, 1.57, -4.4, -1.4, 0.6], "r²SCAN+rVV10": [0.06, 1.68, -5.6, -2.4, -0.2], "optB88-vdW": [-0.06, 1.44, -2.9, -0.2, 1.7], "RPBE": [0.01, 1.53, -3.9, -1.0, 1.0], "bonds_at_the_saddle": "C–N 2.01 Å", "log10_prefactor": 12.4}, {"step": "CN* + H* → HCN*", "times": "9", "rev-vdW-DF2": [0.0, 0.71, 5.2, 6.6, 7.5], "r²SCAN+rVV10": [0.14, 0.79, 4.3, 5.8, 6.9], "optB88-vdW": [-0.03, 0.71, 5.2, 6.5, 7.5], "RPBE": [-0.03, 0.72, 5.2, 6.5, 7.5], "bonds_at_the_saddle": "C–H 1.44 Å", "log10_prefactor": 12.8}, {"step": "HCN* → HCN(g)", "times": "9", "rev-vdW-DF2": [2.28, 2.28, -6.6, -2.4, 0.5], "r²SCAN+rVV10": [2.52, 2.52, -9.1, -4.5, -1.3], "optB88-vdW": [2.14, 2.14, -5.0, -1.2, 1.6], "RPBE": [1.49, 1.49, 1.9, 4.6, 6.4], "log10_prefactor": 17.6}, {"step": "2 H* → H2*, with no saddle by assumption", "times": "21/2", "values": "as above"}, {"step": "H2* → H2(g)", "times": "21/2", "values": "as above"}]}]}, "competing_reactions": {"fastest_steps_of_each_reactant_and_ligand": {"Ir(CH2CHCH2)3*": [{"step": "Ir(CH2CHCH2)3* → Ir(CH2CHCH2)2(CH2CHCH)* + H*", "values": "as above"}, {"step": "Ir(CH2CHCH2)3* + H* → Ir(CH2CHCH2)2* + CH3CHCH2*", "note": "Its top isn't a converged saddle, but is held where a learned potential's was.", "rev-vdW-DF2": [-3.6, 0.38, 9.0, 9.6, 10.1], "r²SCAN+rVV10": [-3.8, 0.45, 8.2, 9.0, 9.6], "optB88-vdW": [-3.58, 0.32, 9.6, 10.1, 10.5], "RPBE": [-2.82, 0.33, 9.5, 10.1, 10.5], "log10_prefactor": 13.0}, {"step": "Ir(CH2CHCH2)3* → Ir(CH2CHCH2)2* + CH2CHCH2*", "rev-vdW-DF2": [-4.16, 0.59, 6.7, 7.8, 8.6], "r²SCAN+rVV10": [-4.47, 0.63, 6.2, 7.4, 8.3], "optB88-vdW": [-4.06, 0.53, 7.3, 8.3, 9.0], "RPBE": [-3.19, 0.47, 7.9, 8.8, 9.4], "bonds_at_the_saddle": "Ir–C 3.42 Å", "log10_prefactor": 13.0}, {"step": "Ir(CH2CHCH2)3* → Ir(CH2CHCH2)3(g)", "rev-vdW-DF2": [1.79, 1.79, -1.1, 2.3, 4.5], "r²SCAN+rVV10": [2.21, 2.21, -5.6, -1.5, 1.4], "optB88-vdW": [1.79, 1.79, -1.1, 2.2, 4.5], "RPBE": [0.21, 0.21, 13.0, 13.1, 13.1], "log10_prefactor": 18.0}], "NH3*": [{"step": "NH3* + NH* → 2 NH2*", "rev-vdW-DF2": [-0.52, 0.59, 6.5, 7.3, 8.0], "r²SCAN+rVV10": [-0.56, 0.65, 5.8, 6.8, 7.5], "optB88-vdW": [-0.54, 0.57, 6.7, 7.5, 8.1], "RPBE": [-0.48, 0.56, 6.8, 7.6, 8.2], "bonds_at_the_saddle": "N–H 1.29 Å, N–H 1.31 Å", "log10_prefactor": 12.5}, {"step": "NH3* + N* → NH2* + NH*", "rev-vdW-DF2": [-0.62, 0.72, 5.0, 6.1, 6.8], "r²SCAN+rVV10": [-0.72, 0.77, 4.5, 5.6, 6.5], "optB88-vdW": [-0.61, 0.68, 5.4, 6.4, 7.1], "RPBE": [-0.44, 0.75, 4.7, 5.8, 6.6], "bonds_at_the_saddle": "N–H 1.16 Å, N–H 1.50 Å", "log10_prefactor": 12.4}, {"step": "NH3* → NH2* + H*", "values": "as above"}, {"step": "NH3* → NH3(g)", "rev-vdW-DF2": [1.39, 1.39, 1.6, 4.0, 5.6], "r²SCAN+rVV10": [1.55, 1.55, -0.1, 2.5, 4.3], "optB88-vdW": [1.37, 1.37, 1.8, 4.1, 5.7], "RPBE": [0.86, 0.86, 7.3, 8.6, 9.6], "log10_prefactor": 16.2}], "CH2CHCH2*": [{"step": "CH2CHCH2* → CH2CHCH* + H*", "rev-vdW-DF2": [-0.36, 0.31, 10.9, 11.3, 11.6], "r²SCAN+rVV10": [-0.56, 0.23, 11.8, 12.0, 12.2], "optB88-vdW": [-0.23, 0.39, 10.0, 10.6, 11.0], "RPBE": [-0.2, 0.38, 10.1, 10.7, 11.0], "bonds_at_the_saddle": "C–H 1.51 Å", "log10_prefactor": 14.0}]}, "the_precursor_alone": {"about": "One dose and purge of the precursor on the clean face at 400 °C, in rev-vdW-DF2's simulation.", "gases_given_off_less_taken_up_per_nm2": {"H2(g)": 6.7, "Ir(CH2CHCH2)3(g)": -0.99, "C2H2(g)": 0.13}, "left_on_each_nm2": {"C*": 4.9, "CHC*": 1.3, "C2*": 0.61}, "one_of_its_routes": "Ir(CH2CHCH2)3(g) → Ir(s) + 6 H2(g) + 3 CHC* + 3 C*", "steps": [{"step": "Ir(CH2CHCH2)3(g) → Ir(CH2CHCH2)3*", "values": "as above"}, {"step": "Ir(CH2CHCH2)3* → Ir(CH2CHCH2)2(CH2CHCH)* + H*", "values": "as above"}, {"step": "Ir(CH2CHCH2)2(CH2CHCH)* → Ir(CH2CHCH2)2* + CH2CHCH*", "values": "as above"}, {"step": "Ir(CH2CHCH2)2* → Ir(CH2CHCH2)(CH2CHCH)* + H*", "values": "as above"}, {"step": "Ir(CH2CHCH2)(CH2CHCH)* → Ir(CH2CHCH2)* + CH2CHCH*", "values": "as above"}, {"step": "Ir(CH2CHCH2)* → Ir(CH2CHCH)* + H*", "values": "as above"}, {"step": "Ir(CH2CHCH)* → Ir* + CH2CHCH*", "values": "as above"}, {"step": "CH2CHCH* → CHCHCH* + H*", "times": "3", "values": "as above"}, {"step": "CHCHCH* → C2H2* + CH*", "times": "3", "values": "as above"}, {"step": "C2H2* → CHC* + H*", "times": "3", "values": "as above"}, {"step": "CH* → C* + H*", "times": "3", "values": "as above"}, {"step": "2 H* → H2*, with no saddle by assumption", "times": "6", "values": "as above"}, {"step": "H2* → H2(g)", "times": "6", "values": "as above"}, {"step": "Ir* → Ir(s)", "values": "as above"}]}, "by_thermodynamics": {"about": "Each reactant's most favourable overall reaction by itself or with the film, whatever its rate, among the calculated solids and this network's gases, by rev-vdW-DF2's free energy at 300 °C.", "Ir(CH2CHCH2)3": {"reaction": "Ir(CH2CHCH2)3(g) → Ir(s) + 21/4 C(s) + 15/4 CH4(g)", "electronic energy, and free energy at 200, 300 and 400 °C with each gas at 1 bar, in eV": {"rev-vdW-DF2": [-5.59, -7.32, -7.64, -7.96], "r²SCAN+rVV10": [-5.74, -7.47, -7.79, -8.11], "optB88-vdW": [-5.63, -7.36, -7.69, -8.0], "RPBE": [-5.03, -6.76, -7.09, -7.4]}, "agreement": "The functionals agree on the sign at 300 °C, where they differ by up to 0.70 eV, or 9% of its mean size."}, "NH3": {"reaction": "NH3(g) → 3/2 H2(g) + 1/2 N2(g)", "electronic energy, and free energy at 200, 300 and 400 °C with each gas at 1 bar, in eV": {"rev-vdW-DF2": [0.84, -0.01, -0.12, -0.24], "r²SCAN+rVV10": [0.99, 0.14, 0.03, -0.09], "optB88-vdW": [0.77, -0.08, -0.19, -0.31], "RPBE": [0.8, -0.05, -0.16, -0.28]}, "agreement": "The functionals disagree on the sign at 300 °C, where they differ by up to 0.22 eV, or 176% of its mean size."}}, "decomposition_in_the_gas": {"method": "Single points in Gaussian bases in our DFT code, on PBE0-D3(BJ) structures, for the single steps that a search with the learned potential OrbMol-v2 found likeliest. Saddles have transition-state theory's rates, and bonds that break without one a ceiling, from rejoining at every collision. The rates are for 10 Pa of the vapour in 100 Pa of N2, and are forward ones alone, so less is lost where the products rejoin. Surfaces, chains and routes of several steps aren't counted, and can be far faster. Against 5 measured rates of silanes' and aluminium alkyls' eliminations at high pressure, the rates were off by a mean factor of 18.1 in ωB97M-V, 19.8 in PBE0-D3(BJ) and 86.0 in r²SCAN-D4. As free-energy barriers, in ωB97M-V, 8 differences between them of over 0.2 eV (0.68 on average) were 29% off, and 100% had the right sign. So ωB97M-V missed our pass mark (tenfold, with differences under 50% off and 85% right in sign). No transition metal's rate was checked, nor the slowing at low pressure. These rates aren't in the simulation.", "Ir(CH2CHCH2)3": {"no_result": "It isn't given here."}, "NH3": {"fastest_at_400_°C": "NH3 → NH2 + H", "log10 of a ceiling on the calculated channels' forward rate per second at 200, 300 and 400 °C": {"ωB97M-V": [-38.2, -29.6, -23.6], "PBE0-D3(BJ)": [-36.8, -28.6, -22.7], "r²SCAN-D4": [-36.3, -28.1, -22.3], "ωB97M(2)": [-38.4, -29.8, -23.8], "CCSD(T)": [-37.9, -29.4, -23.5]}}}}, "simulated_growth": {"about": "Simulated every 25 °C. Growth is the metal's atoms a nm² in the last cycle, and counts from 0.15. It's unlimited, as in chemical vapour deposition, if it's over 30 or if a dose of the precursor by itself still deposits over a quarter as much after 200 to 1,900 s of it, on the shared steps, which lack any traps or routes that this cycle's add. That deposit may then still be changing, by tenfold or more. What one reactant deposits otherwise is named at about that share, and etching is a net loss of the metal. Such rates assume an endless supply of gas. Self-limited growth needn't be saturated, since the cycle may clear the residues that stop a reactant by itself. A window is where growth is self-limited, the metal's share of the deposit is within 9 at.% of the film's, the precursor doesn't go on depositing with its residues, and no foreign solid is named. One is named only if it's favoured at the end of every dose (in unlimited growth, of the precursor's), among the elements and the incomplete set of compounds, nearly all binary, that were calculated. The face also has to hold over one atom a nm² of each of its foreign elements, even if only in whole ligands, so a solid may be favoured within a window too. Of several, the one that gains most for each of its atoms is named, though another may be more stable. Where the cycles swing, and no solid passes that test in all of them, one that passes it in over half of them is named. All four functionals put every checked deposition from a halide, a carbonyl or RuO4 too far uphill, by about half of its enthalpy's mean size, so a lack of growth, or etching, may be false even where they agree.", "doubt": "The precursor's carbon has no sink in the model's main runs, so any that stays shuts the face, and limits the growth by assumption. A lack of deposition by the precursor alone, or a window's upper end, is therefore no sign that it's stable. In the other limit, if its carbon can also become graphite with no barrier, which may be too easy, the precursor alone first goes on depositing at 150 °C in rev-vdW-DF2. Only bare C atoms and chains become graphite, so any other fragments can jam the face, and delay that by over 100 K. At 300 °C in optB88-vdW the cycles don't settle, but swing, and their mean is given. Such swings need the model's uniform layer, and may not be real. Whether rev-vdW-DF2 has a window rests on which adsorbates are assumed to crowd each other.", "rev-vdW-DF2": {"outcomes": {"50 to 300 °C": "no growth of Ir, with solid C favoured", "325 °C": "no growth of Ir", "350 to 650 °C": "self-limited growth"}, "°C": [100, 150, 200, 250, 300, 350, 400], "Ir in a cycle": [0, 0, 0, 0.0075, 0.015, 0.42, 0.56], "Ir from the precursor alone, with no sink for its carbon": [0, 0, 0, 0, 0, 0, 0.0057], "Ir from the precursor alone, if its residues can form solids, and its carbon graphite, with no barrier": [0, 0.18, 3.7, 39, 430, 3300, 17000], "C left in broken ligands by its first dose": [12, 11, 11, 10, 9.8, 9.3, 8.7], "at_325_°C_where_the_cycles_give_no_growth": {"left_on_each_nm2": {"C*": 6.2}, "most_limiting_step": "C* + N* → CN*, in the dose and purge of NH3. Its barrier on the bare face is 1.57 eV. Made ten times faster both ways, it raises the growth a few cycles later from 0.1 to 0.32, the most of 33 tried that pile up no residue. Over the last 20 of 200 more cycles the mean growth is 0.32 with that haste, and 0.1 without."}}, "r²SCAN+rVV10": {"outcomes": {"50 to 325 °C": "no growth of Ir, with solid C favoured", "350 to 375 °C": "no growth of Ir", "400 to 650 °C": "self-limited growth"}, "°C": [100, 150, 200, 250, 300, 350, 400], "Ir in a cycle": [0, 0, 0, 0, 0.0064, 0.034, 0.31], "Ir from the precursor alone, with no sink for its carbon": [0, 0, 0, 0, 0, 0, 0.0065], "Ir from the precursor alone, if its residues can form solids, and its carbon graphite, with no barrier": [0, 0.036, 1.8, 15, 170, 1500, 8800], "C left in broken ligands by its first dose": [12, 12, 12, 11, 10, 10, 9.6], "at_375_°C_where_the_cycles_give_no_growth": {"left_on_each_nm2": {"C*": 6.1}, "most_limiting_step": "HCN* → HCN(g), in the dose and purge of NH3. Its barrier on the bare face is 2.52 eV. Made ten times faster both ways, it raises the growth a few cycles later from 0.13 to 0.25, the most of 33 tried that pile up no residue. Over the last 20 of 200 more cycles the mean growth is 0.25 with that haste, and 0.13 without."}}, "optB88-vdW": {"outcomes": {"50 to 300 °C": "no growth of Ir, with solid C favoured", "325 °C": "self-limited growth, with solid C favoured", "350 to 650 °C": "self-limited growth"}, "°C": [100, 150, 200, 250, 300, 350, 400], "Ir in a cycle": [0, 0, 0, 0, 0.096, 0.63, 0.88], "Ir from the precursor alone, with no sink for its carbon": [0, 0, 0, 0, 0, 0, 0], "Ir from the precursor alone, if its residues can form solids, and its carbon graphite, with no barrier": [0, 0.16, 3.2, 34, 380, 2900, 16000], "where_the_layer_swings_from_cycle_to_cycle_so_that_the_last_ones'_mean_is_given": "275 to 300 °C", "C left in broken ligands by its first dose": [12, 11, 11, 10, 9.9, 9.3, 8.4], "at_300_°C_where_the_cycles_give_no_growth": {"left_on_each_nm2": {"C*": 6.2}}}, "RPBE": {"outcomes": {"50 to 575 °C": "no growth of Ir", "600 to 650 °C": "self-limited growth"}, "°C": [100, 150, 200, 250, 300, 350, 400], "Ir in a cycle": [0, 0, 0, 0, 0, 0, 0.011], "Ir from the precursor alone, with no sink for its carbon": [0, 0, 0, 0, 0, 0, 0], "Ir from the precursor alone, if its residues can form solids, and its carbon graphite, with no barrier": [0, 0, 0, 0, 0, 0, 0], "C left in broken ligands by its first dose": [0.068, 0.13, 0.23, 0.35, 0.52, 0.74, 0.96], "at_400_°C_where_the_cycles_give_no_growth": {"left_on_each_nm2": {"C*": 3.3}, "most_limiting_step": "NH3* → NH2* + H*, in the dose and purge of NH3. Its barrier on the bare face is 1.21 eV. Made ten times faster both ways, it raises the growth a few cycles later from 0.011 to 0.025, the most of 26 tried that pile up no residue. Over the last 20 of 200 more cycles the mean growth is 0.028 with that haste, and 0.011 without."}}, "rev-vdW-DF2, if every adsorbate crowds every other": {"50 to 650 °C": "no growth of Ir, with solid C favoured"}}, "one_simulated_cycle": {"about": "Cycle 4 of rev-vdW-DF2's simulation at 375 °C, on each nm². Only the largest amounts are given.", "doses": [{"dose": "Ir(CH2CHCH2)3", "gases_given_off_less_taken_up": {"H2(g)": 3.5, "Ir(CH2CHCH2)3(g)": -0.55, "C2H2(g)": 0.012}, "left_after_its_purge": {"C*": 5.3, "CHC*": 1.1, "C2*": 0.3}}, {"dose": "NH3", "gases_given_off_less_taken_up": {"H2(g)": 7000000, "NH3(g)": -4700000, "N2(g)": 2400000, "HCN(g)": 3.8, "C2H4(g)": 0.4, "CH4(g)": 0.34}, "left_after_its_purge": {"C*": 3.3}}]}, "simulated_window_up_to_400_°C": {"rev-vdW-DF2": "350 to 400 °C", "r²SCAN+rVV10": "400 °C", "optB88-vdW": "350 to 400 °C", "RPBE": "none", "agreement": "The functionals disagree on whether there is one.", "rev-vdW-DF2, if every adsorbate crowds every other": "none", "rev-vdW-DF2, if the steps whose tops weren't found have no barrier": "350 to 400 °C", "what the precursor's own deposition leaves of each window if its carbon can also become graphite with no barrier": {"rev-vdW-DF2": "none", "r²SCAN+rVV10": "none", "optB88-vdW": "none"}, "caveat": "Within rev-vdW-DF2's window, a long dose of the precursor by itself favours solid C. It might go on decomposing on that solid, which the model can't show, so a real window may end far lower.", "solids_within_a_cycle": "At 375 °C rev-vdW-DF2 favours solid C after Ir(CH2CHCH2)3, by 1.09 eV an atom. The model keeps such atoms on top, for another dose to remove, so a real film may be less pure, or that solid.", "self-limited growth, without the window's other conditions": {"rev-vdW-DF2": "350 to 400 °C", "r²SCAN+rVV10": "400 °C", "optB88-vdW": "325 to 400 °C", "RPBE": "none"}}}